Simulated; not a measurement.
{"formula": "Bi2Se3", "space_group": "C2/m", "property": "point defect", "of": {"defect": "Se on Bi's site", "site": ["Bi", "4i", 0.2331, 0, 0.6989]}, "method": {"name": "r²SCAN+rVV10 supercell at one k-point, searched from several starting structures in PBEsol, corrected for its size, and set against HSE06's band edges", "program": "VASP 6.6.1, with our DFT code for the band edges and the permittivity, and pydefect 0.10.1 for the correction", "known_error": "This sort of defect wasn't checked systematically, but donors' levels deeper than 0.1 eV were 0.4 eV from measured ones on average, and anion vacancies' 0.6 eV; formation energies were 0.5 eV off for Schottky and Frenkel pairs, nearly all in halides, and a like calculation of neutral oxygen vacancies was 0.8 eV off."}, "notes": ["The remaining notes are on the crystal's structure and ground state.", "The ground state's two gaps alone don't show whether spin–orbit coupling has inverted the bands.", "Without spin–orbit coupling, the gap in r²SCAN+rVV10 of a compound of Pb, Bi or Po can be far wider than the real one, as it is in PbTe and Bi₂Te₃.", "With spin–orbit coupling a gap in r²SCAN+rVV10 is usually too narrow, unless the bands are inverted, so it needn't be nearer the real one than the gap without."], "caution": "Some of these results are doubtful; see the notes after them.", "structure": {"cell": {"a": 14.923, "b": 4.044, "c": 9.557, "beta": 93.8}, "sites": [["Bi", "4i", 0.0217, 0, 0.2916], ["Bi", "4i", 0.2331, 0, 0.6989], ["Se", "4i", 0.1705, 0, 0.1391], ["Se", "4i", 0.3597, 0, 0.5049], ["Se", "4i", 0.4323, 0, 0.1439]], "relaxed_in": "r²SCAN+rVV10", "starting_structure": "a calculated one from the Materials Cloud three-dimensional crystals database, as copied in the data set Massive Atomic Diversity"}, "values": {"host_band_gap_eV": 0.84, "stable_charges": [1, -1], "transition_levels": [{"charges": "+1/-1", "above_valence_band_eV": 0.69, "below_conduction_band_eV": 0.15}], "formation_energy_with_fermi_level_at_valence_band_top_eV": {"+1": 0.67, "-1": 2.05}, "formation_energy_with_fermi_level_in_mid_gap_eV": 1.09, "growth_for_these_energies": {"favours_the_defect": "most", "chemical_potentials_from_elements_at_0_K_eV": {"Se": -0.21, "Bi": -0.62}, "in_equilibrium_with": ["solid BiSe₂ from the Materials Project"]}, "opposite_growth": {"chemical_potentials_from_elements_at_0_K_eV": {"Se": -0.34, "Bi": -0.43}, "in_equilibrium_with": ["solid Bi₈Se₉ from the Materials Project"], "adds_to_formation_energy_eV": 0.32}}, "ground_state": {"method": "r²SCAN+rVV10", "program": "our DFT code", "energy_above_hull_meV_per_atom": 62, "magnetic_order": "none"}, "notes_on_the_results": {"notes": ["Charges from +1 to −1 were calculated, in a supercell of 50 atoms whose images lie 9.6 Å apart. There, at one mean-value k-point, away from Γ, VASP relaxed ten defect structures with PBEsol, and then, with r²SCAN+rVV10, the best at each charge that the defect held. A relaxation stops, often at its first step in the second functional, once it is predicted to gain under 4 meV more in the first or 8 meV in the second, and that gain is counted. One that runs out of steps may have up to 50 meV left. The size correction (after Kumagai and Oba) uses a static permittivity of 14 to 81 by axis. Of two sites it is on the one that is lowest at a charge of +1, by 0.03 eV in PBEsol. Its other charges were started only there, and on another site its levels may differ.", "Aligned by the mean electrostatic potential, HSE06's valence-band top lies 0.17 eV below r²SCAN+rVV10's, and its conduction-band bottom 0.09 eV above r²SCAN+rVV10's, whose gap is 0.59 eV with the supercell's settings. These values leave out spin–orbit coupling, which narrows the ground state's gap by 0.23 eV. Unless it is said below, a deep level stays put while those edges move, so its depth changes by that edge's shift.", "The level (+1/−1) takes more than one electron at once (negative U), and there the charge 0 lies 0.15 eV higher by a hydrogen-like estimate.", "At a charge of +1, it has 4 Se at 2.42 to 3.19 Å, where Bi had 5 Se at 2.73 to 3.07 Å (of which 1 Se is now 3.42 Å away), and lies 0.5 Å off the site, and one Se atom has moved 1.1 Å away from the defect's site. At a charge of −1, it has 2 Se at 2.39 to 2.46 Å, where Bi had 5 Se at 2.73 to 3.07 Å (of which 3 Se are now 3.35 to 3.41 Å away), and lies 0.9 Å off the site, and 2 Se atoms have moved 0.6 to 0.7 Å away from the defect's site.", "Places off the site weren't searched at a charge of +1, and so small an ion may lie lower at one. Only the nearest neighbours are listed, so longer bonds may be left out.", "The remaining notes are on the crystal's structure and ground state.", "The crystal lies 62 meV per atom above another structure of this formula, a measured one (COD 9011965) in space group R-3m."]}, "run_times": {"this_property": ["Our DFT code, r²SCAN single point, 2 runs (10 atoms): 9 s (40 k-points) and 14 s (144 k-points) on 4 vCPUs (AMD EPYC).", "Our DFT code, r²SCAN single point with band energies (10 atoms, 96 k-points, bands at 140 k-points): 14 s on 16 vCPUs (AMD EPYC).", "Our DFT code, r²SCAN single point with band energies, 5 runs (10 atoms): from 15 s (81 k-points, bands at 4 k-points) to 21 s (96 k-points, bands at 39 k-points) on 4 vCPUs (AMD EPYC), summing to 87 s.", "Our DFT code, HSE06 single point with band energies (10 atoms, 60 k-points, bands at 6 k-points): 3.0 min on 16 vCPUs (AMD EPYC).", "Our DFT code, r²SCAN DFPT Γ-point phonons, permittivity and Born charges with their ground state (10 atoms, 144 k-points, further k-points of its own for the field's response): 2.1 min on 16 vCPUs (AMD EPYC).", "pydefect, finite-size charge corrections, 9 runs: 2 to 3 s each on 4 vCPUs, summing to 25 s.", "Its runs, timed or not, include those on the perfect crystal, and any on an element, but not those behind its hull of competing phases."]}}